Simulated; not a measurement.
{"formula": "Ca4GdO(BO3)3", "space_group": "Cm", "property": "the elastic constants, and the bulk, shear and Young's moduli", "method": {"name": "small strains, starting from the crystal as relaxed in PBEsol", "program": "our DFT code", "run_in": "PBEsol", "as_run": ["Our DFT code strained the relaxed crystal, in PBEsol."], "in_general": "The cell is strained slightly along each independent direction, its atoms are relaxed, and the elastic constants are read from the stresses, in the ground state's own method and magnetic order. The moduli are Hill's means for a dense polycrystal at 0 K. They say how a perfect crystal gives at first, and nothing of when it yields or breaks. Our DFT code, VASP or ABINIT gives the forces and stresses, and our own scripts fit the constants to them. Outside our DFT code they also relax the atoms, and they correct VASP's stress for its cutoff."}, "notes": ["Our DFT code strained the relaxed crystal, in PBEsol."], "structure": {"cell": {"a": 8.044, "b": 15.937, "c": 3.533, "beta": 101.22}, "sites": [["Ca", "4b", 0, 0.1126, 0], ["Ca", "4b", 0.1226, 0.3175, 0.3304], ["Gd", "2a", 0.3588, 0, 0.6729], ["B", "2a", 0.7335, 0, 0.3734], ["B", "4b", 0.3089, 0.1945, 0.7554], ["O", "2a", 0.1855, 0, 0.0931], ["O", "2a", 0.5581, 0, 0.276], ["O", "4b", 0.1505, 0.1719, 0.556], ["O", "4b", 0.3201, 0.4248, 0.4218], ["O", "4b", 0.3273, 0.2696, 0.9517], ["O", "4b", 0.4477, 0.1425, 0.754]], "relaxed_in": "PBEsol", "starting_structure": "a measured one from the Crystallography Open Database"}, "values": {"bulk_modulus_in_GPa": 105, "shear_modulus_in_GPa": 42, "Young's_modulus_in_GPa": 111}, "notes_on_the_results": {"notes": ["Elastic constants in GPa (atoms relaxed under strains of about 1%, x along a and y in the plane of a and b, averaged over magnetic domains): C₁₁ = 168, C₁₂ = 67.8, C₁₃ = 82.6, C₂₂ = 173, C₂₃ = 69.3, C₃₃ = 163, C₄₄ = 27.8, C₅₅ = 43.4, C₆₆ = 50.2, C₁₅ = 1.7, C₂₅ = −0.6, C₃₅ = 4.1, C₄₆ = 4.1.", "A polycrystal, by Hill's mean: bulk modulus 105 GPa, shear modulus 42.0 GPa, Young's modulus 111 GPa, Poisson's ratio 0.32."]}, "run_times": {"this_calculation": ["Our DFT code, PBEsol relaxation in a fixed cell for the elastic constants, 13 runs (36 atoms, 48 k-points, spin-polarised): from 2.7 min to 5.4 min (both of those: 7 steps) on 16 vCPUs, summing to 52 min."]}}